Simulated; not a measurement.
{"title": "Diffusion of Nb through TiSi, by Ti vacancies", "series": ["Guests in TiSi, on the Ti site", "Nb in silicides, on a metal's site"], "method": "Plane-wave PAW DFT in our DFT code, in a neutral periodic cell of the ideal crystal, of fixed size, at 0 K, with no zero-point energy or spin–orbit coupling. The learned potential PET-MAD-S 1.6 proposed starting structures, and gives none of the values. r²SCAN relaxed them with quicker settings: a 2×2×2 k-mesh, a smearing of 0.2 eV, coarser grids, larger cores for a host's late metals, and plane waves that fade out around 390 eV. r²SCAN's energies are single points at those structures, on a 6×6×5 mesh (interpolated from a coarser one) with that cutoff at 390 eV and a search for lower electronic and magnetic states, and are extrapolated from a smearing of 0.1 eV to none. PBEsol, RPBE and optB86b-vdW gave single points on the coarse mesh, with spin only where r²SCAN has moments and with those structures stretched to each one's own lattice, and take r²SCAN's correction for the mesh.", "search": "The potential found 16 forms and tried 39 paths between them. r²SCAN then made 15 relaxations, screened the saddles that could matter by single points, and made 3 climbing-image elastic bands, from bent starts. No saddle's vibrations were calculated. The search allows one vacancy, within 5.8 Å of the guest, and at most one host atom on a wrong site, so it leaves out clusters of vacancies. This is diffusion through the perfect lattice, while in a real film grain boundaries are often much faster.", "definitions": "The migration barrier is the highest saddle of the lowest path found on which the guest can travel without end, over the defect's lowest form. The pair has to travel as a whole, so the vacancy must also get round the guest, or leave it and come back. A binding energy is positive where the two attract. The activation energies are the highest saddle over the lone guest on its site, with and without the cost of making the vacancy, and hold at low temperature while few guests are paired. But where a vacancy costs less than the binding energy, most guests on these sites are paired in equilibrium, so the one with equilibrium vacancies counts from the pair, and equals the migration barrier. Clusters aren't allowed for. A guest that prefers another sort of site has to pay that difference too. A removed host atom goes to a reservoir at either of two limits. Each is where the host meets that pure element (hexagonal close-packed Ti; diamond-cubic Si) or, if that comes first, where the other element's vacancies cost nothing. Each method has its own limits, which are named as in r²SCAN. These are outer bounds, which ignore antisites, the host's other compounds and any that the guest would form. A relaxation volume is by how much the defect would swell the crystal at a fixed shape (which the bulk modulus also assumes), and directions are on the conventional cell's three axes.", "known_errors": "Against measurements, the main method's activation energies with equilibrium vacancies, taken at a pure element's chemical potential or midway between the two and not at these records' narrower limits, were 51% off on average (2.25 eV, and at worst 101% too high, for Mo in MoSi₂) for 10 cases in TiC, ZrC, NbC, NiAl, MoSi₂, TiSi₂, CoSi₂ and TiN, and 9 were too high. That misses our mark for the values. The other functionals erred alike. The cell's size and the search's limits explain a part. The rest, which wasn't tested, is probably that real samples are off stoichiometry, and diffuse by clusters of defects or along boundaries. So diffusion in a real film may be many decades faster. The barrier wasn't checked apart from the other terms. In tests, a final mesh 1.6 times as dense moved 9 barriers by 0.01 eV on average (0.4% of their size, and 0.03 eV at most), and 21 vacancies' formation energies by 0.03 eV on average (1.4% of their size, and 0.13 eV at most). Cells of twice the size moved 14 barriers by 0.09 eV on average (3.0% of their size, and 0.39 eV at most), and 12 vacancies' formation energies by 0.07 eV on average (2.3% of their size, and 0.29 eV at most). VASP in our DFT code's place moved 7 barriers by 0.01 eV on average (0.3% of their size, and 0.02 eV at most), and 4 vacancies' formation energies by 0.01 eV on average (0.3% of their size, and 0.02 eV at most). The search can miss a lower path or form. Of 53 routes that a test searched again, twice as hard and with other potentials, 4 ended with a saddle or a resting form over 0.1 eV lower, and 2 with one that much higher, by up to 23% of the barrier. Binding energies are less sure in proportion. The denser mesh moved 7 of them by 0.03 eV on average (9% of their size, and 0.06 eV at most), and the larger cells moved 10 by 0.04 eV (10%, and 0.14 eV at most).", "host": {"name": "TiSi", "structure": "FeB type", "space_group": "Pnma (62)", "r²SCAN lattice constants, Å": [6.507, 3.631, 4.99], "r²SCAN bulk modulus, GPa": 155, "supercell": "96 sites, at least 11.91 Å from their images", "formation energy, eV per atom": {"r²SCAN": -0.81, "PBEsol": -0.85, "RPBE": -0.74, "optB86b-vdW": -0.77}, "r²SCAN mean Bader charges, e": {"Ti": 1.26, "Si": -1.26}, "r²SCAN chemical potentials, in eV from the pure elements'": {"Ti-rich": {"Ti": 0.0, "Si": -1.61}, "Si-rich": {"Ti": -1.61, "Si": 0.0}}}, "values": {"migration barrier, eV": {"r²SCAN": 3.91, "PBEsol": 3.88, "RPBE": 3.67, "optB86b-vdW": 3.75}, "vacancy's formation energy, eV": {"against pure Ti": {"r²SCAN": 3.43, "PBEsol": 3.44, "RPBE": 3.09, "optB86b-vdW": 3.26}, "Ti-rich": {"r²SCAN": 3.43, "PBEsol": 3.44, "RPBE": 3.09, "optB86b-vdW": 3.26}, "Si-rich": {"r²SCAN": 1.82, "PBEsol": 1.74, "RPBE": 1.61, "optB86b-vdW": 1.71}}, "activation energy with equilibrium vacancies, eV": {"Ti-rich": {"r²SCAN": 7.23, "PBEsol": 7.22, "RPBE": 6.66, "optB86b-vdW": 6.91}, "Si-rich": {"r²SCAN": 5.62, "PBEsol": 5.51, "RPBE": 5.18, "optB86b-vdW": 5.36}}, "binding energy of the lowest pair, eV": {"r²SCAN": 0.11, "PBEsol": 0.11, "RPBE": 0.1, "optB86b-vdW": 0.1}, "activation energy at a fixed concentration of vacancies, eV": {"r²SCAN": 3.8, "PBEsol": 3.78, "RPBE": 3.56, "optB86b-vdW": 3.65}, "r²SCAN binding energy of a pair 4.72 Å apart, partly with the quicker settings, eV": 0.05, "the path's highest hop that moves the guest": {"in which": "the guest moves 3.25 Å", "its top over the lowest pair, eV": {"r²SCAN": 3.91, "PBEsol": 3.88, "RPBE": 3.67, "optB86b-vdW": 3.75}}, "directions": "That barrier is for travel along [0 1 0] or any equivalent. A vacancy that goes further than 5.8 Å from the guest wasn't tried, and might open more directions at that barrier.", "migration barrier in all three dimensions (an upper bound), eV": {"r²SCAN": 4.39, "PBEsol": 4.38, "RPBE": 4.08, "optB86b-vdW": 4.24}, "agreement": "r²SCAN, PBEsol, RPBE and optB86b-vdW put the migration barrier from 3.67 to 3.91 eV, a spread of 6% of r²SCAN's value."}, "rates": {"about": "Each is log₁₀ of a rate in s⁻¹, as ν exp(−E/kT) with that functional's energy. ν is 4.4 THz, the frequency in a sine-shaped well of the limiting hop's r²SCAN height, length and mass. That leaves out the entropy and the number of equivalent hops, which can add two or more decades, and an error of 0.1 eV is 0.75 decades at 400 °C.", "one pair's passages over the highest saddle": {"100 °C": {"r²SCAN": -40.2, "PBEsol": -39.8, "RPBE": -36.9, "optB86b-vdW": -38.0}, "400 °C": {"r²SCAN": -16.7, "PBEsol": -16.4, "RPBE": -14.8, "optB86b-vdW": -15.4}, "800 °C": {"r²SCAN": -5.7, "PBEsol": -5.6, "RPBE": -4.6, "optB86b-vdW": -5.0}}}, "the lowest form, in r²SCAN": {"form": "The guest is on a site of Ti, 0.01 Å from its centre. Empty site: Ti (3.5 Å from the guest).", "guest's nearest atoms' distances, Å": {"Si": [2.58, 2.59, 2.59, 2.63, 2.63, 2.75, 2.76], "Ti": [3.21, 3.21, 3.22, 3.22, 3.23, 3.23]}, "guest's Bader charge, e": 0.86, "guest's Bader volume, Å³": 15.4, "guest's moment, μB": 0.0, "relaxation volume, Å³": -1.2, "atoms around the guest (x y z from it, Å)": "Si -0.88 0.00 -2.42; Si 1.83 1.83 0.08; Si 1.83 -1.83 0.08; Si -1.57 1.77 1.16; Si -1.57 -1.77 1.16; Si -0.92 0.00 2.59; Si 2.40 0.00 -1.36; Ti -2.29 1.83 -1.31; Ti -2.29 -1.84 -1.31; Ti 0.96 1.81 2.49; Ti 0.96 -1.81 2.49; Ti 0.96 1.81 -2.50; Ti 0.96 -1.81 -2.50; Ti 3.24 0.00 1.21"}, "the highest saddle, in r²SCAN": {"on a hop in which": "the guest moves 3.25 Å", "guest's nearest atoms' distances, Å": {"Si": [2.38, 2.38, 2.98, 3.02, 3.03, 3.07], "Ti": [2.96, 2.99, 3.03, 3.07]}, "guest's Bader charge, e": 0.72, "guest's Bader volume, Å³": 17.6, "guest's moment, μB": 0.36, "relaxation volume, Å³": 5.1, "atoms around the guest (x y z from it, Å)": "Si 0.39 -1.02 -2.11; Si -0.36 1.06 2.10; Ti -2.11 -0.87 1.89; Si -2.79 -0.79 -0.71; Ti 2.13 0.91 -1.90; Si 2.82 0.82 0.71; Ti -1.12 -2.72 -0.73; Si -0.14 -2.56 1.62; Ti 1.15 2.75 0.72; Si 0.17 2.60 -1.63; Si 0.31 -0.88 3.23; Si -0.28 0.92 -3.25"}, "path": {"about": "Energies here are r²SCAN's with the quicker settings, over form A, which is the lowest with the final ones. These hops can be repeated without end, and each round advances the guest by 1.82 Å along [0 1 0] on average.", "forms": {"A": {"energy, eV": 0.0, "form": "The guest is on a site of Ti, 0.01 Å from its centre. Empty site: Ti (3.5 Å from the guest)."}, "B": {"energy, eV": 0.03, "form": "The guest is on a site of Ti, 0.03 Å from its centre. Empty site: Ti (3.2 Å from the guest)."}}, "hops": [{"from": "A", "to": "B", "in which": "an atom of Ti moves 3.29 Å", "top, eV": 3.65}, {"from": "B", "to": "B", "in which": "the guest moves 3.25 Å", "top, eV": 3.89}, {"from": "B", "to": "A", "in which": "an atom of Ti moves 3.29 Å", "top, eV": 3.65}]}, "run_times": ["r²SCAN relaxation of the perfect supercell, in our DFT code (96 atoms): 67 s on 16 vCPUs (AMD EPYC).", "r²SCAN single points at the full cutoff, on the fine mesh with a search for lower electronic states, and on the coarse mesh, in our DFT code, 8 runs (95 to 96 atoms): 18 to 29 s each on one H100.", "single points in PBEsol, RPBE, optB86b-vdW, in our DFT code, 4 runs (95 to 96 atoms): 13 to 34 s each on one H100.", "relaxations of a reference crystal or molecule in each functional, in our DFT code, 8 runs (1 to 8 atoms): 5 to 53 s each on 8 vCPUs (AMD EPYC).", "a search for forms and paths with the learned potential PET-MAD-S 1.6, which only proposes structures (95 atoms): 370 s on 8 vCPUs (Intel Xeon).", "a stretch of the search for the lowest path, which is many r²SCAN relaxations and elastic bands, in our DFT code (95 atoms): 134 s on one H100.", "a search for single sites' forms with the learned potential PET-MAD-S 1.6, which only proposes structures, 2 runs (95 to 96 atoms): 106 to 288 s each on 4 vCPUs (AMD EPYC, Intel Xeon).", "r²SCAN relaxations of one site, in our DFT code, 2 runs (95 to 96 atoms): 77 to 176 s each on 8 vCPUs (AMD EPYC, Intel Xeon 6975P-C)."]}